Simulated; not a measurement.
{"film": "amorphous In–Ga–Zn oxide (In:Ga:Zn = 1:1:4)", "defect": "one added H", "method": "Plane-wave PAW DFT in VASP 6.6.1, with the potentials In_d, Ga_d_GW, Zn, O and H, at 450 eV, in a periodic amorphous cell of about 72 metal atoms, made self-consistent at the one k-point (¼, ¼, ¼). Each run begins with a rough one in PBEsol, which in a charged cell gives a BRMIX warning, as it starts from neutral atoms. Every run is a single point at a structure that r²SCAN relaxed in our DFT code, in a cell that a learned potential had quenched. A defect's structure is a minimum from a search about one site. It needn't be the lowest there, nor its charge the stable one. The cell has one defect for about 100 O, and a uniform background cancels any charge. Its O are matched to the perfect film's by the least movement, which also names any vacant site, and a distance from the defect is from the nearest of that site and its H. r²SCAN and LAK are meta-GGAs, and HSE06 is a screened hybrid. A shift is a core electron's binding energy, as XPS sees it, less its element's mean in the perfect cell. An initial-state shift has no hole, and is that of the depth of r²SCAN's 1s level, for the metals too. A shift with the hole comes from the cost in total energy of taking an electron from one atom's O 1s, In 3d, Ga 2p or Zn 2p shell and out of the cell, while the valence electrons relax, without spin, and the atoms and the other core electrons are held. That cost less the 1s level's depth is set against its mean over eight O, or two atoms of that metal, drawn at random from the perfect cell, and the difference is added to the initial-state shift. A defect's cell is aligned with the perfect one on the levels of the half of the atoms that lie furthest from the defect. The atoms described are any hydroxyl's O, the nearest metal to any H on metal and, where electrons are trapped, the nearby metal or pair of metals whose spheres gain most s electrons in r²SCAN. Beside an H, those must also match the metals that hold the electrons in our DFT code. If that leaves no O or no metal, the most changed one is added, which is that within 4 Å whose 1s level the defect moves most, up or down. In, Ga and Zn count as bonded to O within 2.65, 2.35 and 2.5 Å, and to H within 2.45, 2.2 and 2.25, and H to O within 1.3.", "film's_making": "The film is modelled by 6 cubic, periodic and stoichiometric cells of 156 atoms, with no surface and no hydrogen of their own. A learned potential cooled each from a melt, at 10 K/ps from 1,900 to 700 K, at no pressure. 2 more of this film's cells were dropped for beginning to crystallise. r²SCAN relaxed the cells to zero pressure, though a cube keeps a shear stress of about 1 GPa, and aged them: it put a vacancy (neutral, and +2) or a proton at each O, or a hydride beside each metal atom, relaxed, undid that and relaxed again, and kept any form that was over 0.04 eV lower with no O–O or metal–metal bond. A wider search can still find lower ones. A sputtered or ALD film isn't made so, and its structure may differ.", "known_errors": "An initial-state shift can have the wrong sign beside a defect: in our first 450 or so defects, r²SCAN's hole added 0.4 to 1.0 eV at a hydroxyl, and took 0.3 to 1.0 eV from a metal with trapped electrons, 0.2 ± 0.1 from a hydride's metal and 0.1 ± 0.2 from an O beside a vacancy. Beside a charged defect that was alone, with no free carriers, the shifts would be roughly 0.2 eV higher for each positive charge and lower for each negative one, which can be 100% of them, and that isn't added. The few drawn atoms leave the zero of the shifts with a hole unsure by about 0.04 eV, or 8% of a shift of 0.5 eV. In five defects' cells, a cutoff of 600 eV or four k-points moved r²SCAN's shifts by at most 0.01 eV, or 2% of their mean size. Between gases, such shifts were within about 5% of those of PySCF with all electrons, though each metal had only two or three gases. No larger cell was tried, and no second code has repeated a film.", "lab_check": "Against hydroxyls' measured O 1s shifts in eight crystalline hydroxides and oxyhydroxides, r²SCAN's were 14% (0.16 eV) off on average, mostly too small, which passes our bar of 25%. LAK's and HSE06's were 12% off. In amorphous InGaZnO₄, ZnGa₂O₄ and ZnAl₂O₄, seven separations of O 1s from a metal's line, less the same in that metal's own oxide, were 92% (0.23 eV) off in r²SCAN, which misses that bar, though the sources themselves scatter by 0.1 to 0.3 eV. The shifts of metal–metal bonds in GaSe and InSe had the right sign and were 33% too small, but are too few for a test. No shift at a vacancy or a hydride was checked.", "series": "XPS shifts: added H atoms in amorphous In–Ga–Zn oxide (In:Ga:Zn = 1:1:4)", "cell": {"name": "cell 4, site 118", "atoms_with_no_defect": "In12 Ga12 Zn48 O84", "side_Å": 12.52, "film's_density_g/cm³": 5.7}, "charge": "+1", "hydrogen_is": "a hydroxyl", "atoms_within_4_Å_of_the_defect_or_described_below,_by_their_numbers_in_this_cell,_xyz_in_Å": "H 156: 0.00 0.00 0.00; O 77: 0.45 0.51 0.70; O 81: -0.87 -0.95 -1.64; O 106: -1.75 -1.19 0.87; Zn 62: -0.02 2.32 0.13; Zn 47: 2.38 0.05 0.40; Zn 34: -0.62 -2.38 -0.28; Zn 33: -2.46 0.05 -0.74; In 3: -1.02 -0.08 2.45; O 99: -1.70 1.95 -0.83; Zn 28: 0.83 -0.77 -2.55; O 101: 2.41 -0.87 -1.36; Zn 54: -1.03 1.81 -2.68; O 118: 1.00 -3.35 0.06; O 150: 1.39 3.12 -1.16; O 123: 2.82 -0.92 2.07; O 91: 0.58 0.97 -3.48; O 151: -0.82 1.78 3.23; Zn 59: 2.61 -2.74 -0.71; O 112: 3.53 1.64 0.22; O 127: -0.02 -1.42 3.65; Zn 61: 2.06 2.04 -2.72", "atoms": [{"line": "O 1s of atom 77", "is": "a hydroxyl's O", "neighbours_(and_how_many_O_each_metal_has)": "Zn at 1.96 Å (4 O), Zn at 2.01 Å (4 O), In at 2.36 Å (5 O); H at 0.980 Å", "from_the_defect_Å": 0.98, "in_the_perfect_film": "Zn at 1.86 Å (4 O), Zn at 1.89 Å (4 O), In at 2.08 Å (5 O)", "moved_from_there_Å": 0.52, "initial-state_shift_in_r²SCAN_eV": 1.24, "of_which_the_change_from_the_perfect_film_eV": 1.88, "shift_with_the_hole_eV": {"r²SCAN": 1.96, "LAK": 2.1, "HSE06": 1.99}}, {"line": "Zn 2p of atom 62", "is": "the most changed metal within 4 Å", "neighbours": "O at 1.92, 1.96, 1.97 and 2.08 Å; nearest metal In at 2.89 Å", "from_the_defect_Å": 2.33, "in_the_perfect_film": "O at 1.86, 1.96, 1.98 and 2.11 Å; nearest metal In at 2.91 Å", "moved_from_there_Å": 0.14, "initial-state_shift_in_r²SCAN_eV": 0.16, "of_which_the_change_from_the_perfect_film_eV": 0.47, "shift_with_the_hole_eV": {"r²SCAN": 0.17, "LAK": 0.17, "HSE06": 0.16}}], "other_atoms_within_4_Å": {"columns": "the atom (and its neighbours), its distance from the defect in Å, its initial-state shift in r²SCAN, and the change in that from the perfect film, in eV", "rows": ["O 81 (Zn4) 2.08 -0.47 0.11", "O 106 (InZn3) 2.29 -0.25 0.05", "Zn 47 (4 O) 2.42 0.05 0.45", "Zn 34 (4 O) 2.47 -0.36 0.06", "Zn 33 (5 O, was 4 O) 2.57 -0.20 0.02", "In 3 (5 O) 2.65 0.08 0.45", "O 99 (Zn4) 2.72 -0.25 0.05", "Zn 28 (4 O) 2.79 -0.47 0.05", "O 101 (Zn4) 2.90 0.04 0.04", "Zn 54 (4 O) 3.39 -0.20 -0.02", "O 118 (GaZn2) 3.49 -0.27 0.00", "O 150 (InZn3) 3.61 0.27 0.09", "O 123 (InGaZn) 3.62 0.02 0.21", "O 91 (Zn4) 3.66 0.03 0.00", "O 151 (In2Zn) 3.78 0.03 0.19", "Zn 59 (4 O) 3.85 -0.31 0.00", "O 112 (Zn4) 3.90 0.13 0.15", "O 127 (In2Zn) 3.92 -0.12 0.14", "Zn 61 (4 O) 3.97 0.08 -0.01"]}, "initial-state_shifts_in_r²SCAN_of_the_cell's_83_O_other_than_a_hydroxyl's": {"mean_change_from_the_perfect_film_of_the_11_within_4_Å_eV": 0.09, "greatest_eV": {"here": 1.36, "at_the_same_sites_in_the_perfect_film": 1.42}, "number_over_+0.8_eV": {"here": 2, "at_the_same_sites_in_the_perfect_film": 3}}, "rough_addition_to_the_shifts_beside_the_defect_if_it_were_alone,_with_no_background_or_free_carriers,_as_a_point_charge_in_the_film's_calculated_static_permittivity_eV": 0.22, "mean_seconds_for_one_hole_on_16_vCPUs,_with_the_last_two_starting_from_r²SCAN's_orbitals": {"the start in PBEsol": 207, "r²SCAN": 300, "LAK": 387, "HSE06": 2552}, "run_times": ["r²SCAN ground state, with core levels and field gradients, in VASP, 2 runs (156 to 157 atoms): 480 to 666 s each on 16 vCPUs (AMD EPYC, Intel Xeon).", "single points with a core hole in r²SCAN, then LAK, then HSE06, in VASP, 2 runs (157 atoms): 3,416 to 3,480 s each on 16 vCPUs (AMD EPYC, Intel Xeon).", "LAK ground state, with core levels and field gradients, in VASP (157 atoms): 803 s on 16 vCPUs (Intel Xeon).", "HSE06 ground state, with core levels and field gradients, in VASP (157 atoms): 3,679 s on 16 vCPUs (Intel Xeon)."]}